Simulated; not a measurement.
{"formula": "YbCuBi", "space_group": "P6_3mc", "property": "Seebeck coefficient against doping and temperature", "of": {"carriers": "holes"}, "method": {"name": "Boltzmann equation at a constant relaxation time, on r²SCAN's bands with spin–orbit coupling", "program": "The DFT code and BoltzTraP2 26.3.1", "known_error": "In our tests on six undoped semimetals at 300 K, it had the wrong sign in four, and missed the measured coefficients by 9 to 177 μV/K. In later tests with the DFT code on ScAs and WSi₂, whose bands overlap by over 1 eV, it had the right signs, and missed their small coefficients by up to 7 μV/K. Our only test on a doped crystal whose bands overlap by over 0.1 eV in r²SCAN was Cu₃SbSe₄, which is really a semiconductor, and there it missed measured coefficients by up to 340 μV/K."}, "notes": ["BoltzTraP2 interpolated the bands from 545 k-points that symmetry leaves distinct, and misses further points near the edges by about 2 meV.", "Each mass is that of one parabolic band with as many holes and the same conductivity or Seebeck coefficient. Those are of the holes alone, and count the undoped crystal's own among them. The Seebeck mass is null where no such band was found.", "The values without an axis are for grains of all orientations side by side.", "While one sign of carrier conducts, the coefficient depends on how the relaxation time changes with energy, and not on its length. The second set of values has scattering in proportion to the density of states, which in doped crystals missed measurements by more, nearly always falling short, and sometimes had the wrong sign. Among undoped semimetals it had the measured sign in CoSi, NbP, NbAs, TaAs and ScAs, but on r²SCAN's bands not in Fe₂VAl.", "Doping only moves the Fermi level in the static crystal's bands, which is crude at 10²¹ per cm³. Phonon drag and polarons are left out, and whether the crystal can be so doped or so heated isn't calculated.", "The remaining notes are on the crystal's structure and ground state.", "r²SCAN binds trivalent Yb too weakly, by about 0.6 eV for each Yb atom beyond its usual error, and divalent YbCl₂ by 0.4, in our tests against measurement."], "caution": "Some of these results are doubtful; see the notes after them.", "structure": {"cell": {"a": 4.609, "c": 7.54}, "sites": [["Yb", "2a", 0, 0, 0], ["Cu", "2b", "1/3", "2/3", 0.1768], ["Bi", "2b", "1/3", "2/3", 0.7681]], "relaxed_in": "r²SCAN", "starting_structure": "a calculated one from the Materials Project"}, "values": {"net_doping_per_cm3": [1e+18, 1e+19, 1e+20, 1e+21], "seebeck_coefficient_microvolt_per_K": {"300 K": [-55, -55, -56, -67], "600 K": [-70, -70, -71, -77], "900 K": [-73, -73, -73, -79]}, "seebeck_coefficient_with_scattering_by_density_of_states_microvolt_per_K": {"300 K": [-81, -82, -85, -108], "600 K": [-71, -71, -73, -85], "900 K": [-55, -55, -56, -65]}, "seebeck_coefficient_by_axis_microvolt_per_K": {"a": {"300 K": [-58, -58, -59, -71], "600 K": [-71, -71, -72, -79], "900 K": [-71, -71, -72, -78]}, "c": {"300 K": [-38, -38, -39, -46], "600 K": [-64, -64, -64, -67], "900 K": [-81, -81, -81, -84]}}, "conductivity_over_relaxation_time_1e18_per_ohm_m_s": {"300 K": [54, 54, 53, 42], "600 K": [87, 87, 86, 76], "900 K": [120, 120, 120, 110]}, "conductivity_over_relaxation_time_by_axis_1e18_per_ohm_m_s": {"a": {"300 K": [69, 68, 66, 52], "600 K": [110, 110, 110, 98], "900 K": [150, 150, 150, 140]}, "c": {"300 K": [25, 25, 25, 21], "600 K": [37, 37, 36, 33], "900 K": [52, 52, 52, 47]}}, "undoped_seebeck_coefficient_microvolt_per_K": {"300 K": -55, "600 K": -70, "900 K": -73}, "undoped_seebeck_coefficient_with_scattering_by_density_of_states_microvolt_per_K": {"300 K": -81, "600 K": -71, "900 K": -55}, "undoped_seebeck_coefficient_by_axis_microvolt_per_K": {"a": {"300 K": -58, "600 K": -71, "900 K": -71}, "c": {"300 K": -38, "600 K": -64, "900 K": -81}}, "undoped_conductivity_over_relaxation_time_1e18_per_ohm_m_s": {"300 K": 54, "600 K": 87, "900 K": 120}, "undoped_conductivity_over_relaxation_time_by_axis_1e18_per_ohm_m_s": {"a": {"300 K": 69, "600 K": 110, "900 K": 150}, "c": {"300 K": 25, "600 K": 37, "900 K": 52}}, "undoped_carriers_of_each_sign_per_cm3": {"300 K": 7.7e+20, "600 K": 1.4e+21, "900 K": 2.1e+21}, "fermi_level_below_the_valence_band_top_eV": {"300 K": [0.3, 0.3, 0.3, 0.33], "600 K": [0.22, 0.22, 0.23, 0.25], "900 K": [0.15, 0.15, 0.15, 0.18]}, "conductivity_mass_in_electron_masses": {"300 K": [1.9, 1.9, 2.0, 3.7], "600 K": [4.4, 4.4, 4.6, 6.4], "900 K": [9.8, 9.8, 10, 12]}, "seebeck_mass_in_electron_masses": {"300 K": [0.28, 0.28, 0.26, null], "600 K": [0.98, 0.98, 0.99, 1.0], "900 K": [1.9, 1.9, 1.9, 2.0]}, "overlap_of_these_bands_eV": 0.41}, "ground_state": {"method": "r²SCAN", "program": "dft", "energy_above_hull_meV_per_atom": 58, "magnetic_order": "none"}, "notes_on_the_results": {"notes": ["The undoped crystal's own electrons and holes change the coefficient by 10 μV/K or more up to 10²¹ per cm³ at 300 K, up to 10²¹ at 600 K and up to 10²¹ at 900 K, and the second set's often at heavier doping and lower temperature too. Those values, of which some even have their sign reversed, hang on the overlap, and on giving electrons and holes the same relaxation time. r²SCAN can close a real gap. HSE06 gives these bands no gap.", "The bands have an overlap of 0.41 eV, against an overlap of 0.66 eV without spin–orbit coupling. A narrow gap or an overlap can change much with the method, and these results with it. r²SCAN puts empty f bands too low and filled ones too high, so these results would be unreliable if the narrow f bands of Yb lay near a band edge, which this calculation doesn't tell.", "Within 0.3 eV of their top, the valence bands have maxima at a point near k = (0, 0, 0.19) (2 valleys) and at Γ (one valley, 0.22 eV lower). Here k is in the reciprocal axes of the conventional cell. Valleys with a barrier of under 15 meV between them count as one.", "If the real crystal has a gap, even HSE06 may leave it too narrow or closed, since the structure was relaxed without one, which can move the bonds that set it.", "The undoped values hang on the overlap, and the coefficient above all on the assumption that electrons and holes have the same relaxation time.", "No doping that was calculated gives the coefficient the carriers' own sign, so they have no power factor.", "The remaining notes are on the crystal's structure and ground state.", "Learned potentials relaxed some other structures of this formula and put them higher, and DFT didn't calculate them, so one may still be lower.", "r²SCAN puts ytterbium's filled 4f states too high, which often closes a gap. In that functional the crystal's electrons nearly fill whole bands, so the real one may well be a semiconductor.", "Spin–orbit coupling takes the ground state's density of states at the Fermi level from 0.18 to 1.28 per eV per atom. So large a change may come from a sharp peak, and is then unreliable."]}, "run_times": {"this_property": ["r²SCAN+SOC single point with band energies, 4 runs (6 atoms, 486 k-points): from 28 s (bands at 30 k-points) to 79 s (bands at 249 k-points) on 16 vCPUs (Intel Xeon), summing to 3.4 min.", "BoltzTraP2, band interpolation and Boltzmann transport (6 atoms, 32 bands, 545 irreducible k-points): 44 s on 4 vCPUs (Intel Xeon).", "BoltzTraP2, band interpolation and search for valleys (6 atoms, 32 bands, 545 irreducible k-points): 23 s on 4 vCPUs (Intel Xeon).", "Together these used 59 vCPU-minutes."]}}